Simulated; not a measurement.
{"material": "amorphous Mg₀.₈Ti₀.₂O₀.₈₇N₀.₂₂ on GaSb", "family": "amorphous insulators on silicon, germanium and other cubic channels", "design": {"channel": "GaSb", "host": "Mg", "guest": "Ti", "share": 0.2, "nitrogen": 0.2}, "what": "one periodic stack of amorphous Mg₀.₈Ti₀.₂O₀.₈₇N₀.₂₂ and GaSb(001), with two interfaces", "formula": "Ga48Mg73Ti18N22O88Sb40", "method": "A stack is periodic, with two abrupt interfaces on GaSb(001), and has no native oxide, interlayer, hydrogen or fixed charge. Both of the channel's faces end in Ga. The insulator has just enough extra anions to take the electrons of the faces' cut bonds. The insulator was melted and quenched between the faces by the learned potential PET-MAD, with every mass set to 25 u, under restraints that keep the channel whole, its back bonds free of anions, the anions apart and the film unpolarised. Then r²SCAN relaxed it for up to about eight steps at one k-point, with the channel's inner planes held, and lined up the two sides by the potentials at their atoms. The insulator's edges are medians over 6 cells of the glass alone, which PET-MAD quenched and r²SCAN relaxed. They are from PBE0 with 1/ε∞ of exact exchange, in one snapshot of PET-MAD's zero-point and 300 K vibrations. The channel's edges are HSE06's at r²SCAN's lattice, with the valence edge raised as spin–orbit coupling raises r²SCAN's. The code is our DFT code, but for the channel's lattice and spin–orbit shift and the glass's ε∞, which are VASP's.", "check_against_measurements": {"summary": "This method failed its check, against internal photoemission from one group on 12 channels and photoemission from seven groups on silicon. Between channels, a change in the insulator's conduction edge over the channel's valence edge was 0.68 eV off (root mean square), where 0.5 was allowed and predicting no change gives 0.70. A change of insulator was 0.69 eV off for electrons, against 0.64, and 0.87 for holes, against 0.92. Without silica, both were about twice as far off as predicting no change. Against internal photoemission, the conduction edges of insulators other than silica lay 0.5 eV too low on silicon, on average, and 0.5 eV too high on germanium. Barriers for holes were 0.7 eV too high on average, and Al₂O₃'s and HfO₂'s on silicon 0.9 to 2.3 eV too high. Nine of the alloy channels weren't compared, SiGe among them. The channel's gap, which the barrier for electrons subtracts, is unchecked, as are the density, the permittivity and the bonds.", "properties": {}}, "caveats": ["The potential feels no long-range field, and it sets where the ions near the interface end up, and so the interface's dipole. Melting eight pairs again in r²SCAN moved their mean barriers by up to 0.7 eV, and the standard errors leave that out.", "A stack has a gap if r²SCAN gives it over 0.3 eV at its one k-point. The others are averaged in, and the mean is unsound if they are the majority.", "By our own rule, a cell is partly crystallised if its cations' strongest Bragg peak is over half a perfect crystal's. Glassy ones have 0.15 to 0.4 of it, and some lie between.", "The hybrid's gaps of these glasses can miss those of real films by about 2 eV either way. Silica's is 9.9 eV against a measured 8.9 (Afanas'ev and Stesmans, 2000)."], "this_stack": {"electron_barrier_ev": 1.285, "hole_barrier_ev": 3.023, "r2scan_gap_at_one_k_point_ev": 1.028}, "mean_of_all_stacks": {"electron_barrier_ev": 1.686, "hole_barrier_ev": 2.619, "percent_with_a_gap": 100.0}, "partly_crystallised": false, "strongest_bragg_peak_of_the_cations": 0.188, "mean_atom_of_the_channel_faces": {"bonds_to_insulator_anions": 2.0, "bonds_to_insulator_cations": 0.5, "bonds_along_the_face": 0.0, "share_with_under_four_bonds": 0.0}, "largest_force_left_ev_angstrom": 0.095, "quench_ps": 14.4, "structure_from_learned_potential": {"lattice_angstrom": [[12.272, 0.0, 0.0], [0.0, 12.272, 0.0], [0.0, 0.0, 34.142]], "sites_fractional": [["Ga", 0.0458, 0.0181, 0.4506], ["Ga", 0.2343, 0.2235, 0.4586], ["Ga", 0.0032, 0.5381, 0.4462], ["Ga", 0.2225, 0.7422, 0.4584], ["Ga", 0.5065, 0.025, 0.4352], ["Ga", 0.7237, 0.225, 0.4522], ["Ga", 0.513, 0.5599, 0.4575], ["Ga", 0.7107, 0.7487, 0.4503], ["Sb", 0.1221, 0.3764, 0.4115], ["Sb", 0.3624, 0.1431, 0.4005], ["Sb", 0.1281, 0.871, 0.4025], ["Sb", 0.3645, 0.6349, 0.4094], ["Sb", 0.62, 0.3875, 0.4115], ["Sb", 0.8802, 0.1243, 0.409], ["Sb", 0.6301, 0.8849, 0.3984], ["Sb", 0.8569, 0.6368, 0.4035], ["Ga", 0.9994, 0.2532, 0.3624], ["Ga", 0.2496, 0.0007, 0.3586], ["Ga", 0.9965, 0.7518, 0.3592], ["Ga", 0.2475, 0.4974, 0.3627], ["Ga", 0.5058, 0.2619, 0.3609], ["Ga", 0.7631, 0.0091, 0.3583], ["Ga", 0.4964, 0.7504, 0.3603], ["Ga", 0.7446, 0.4945, 0.3607], ["Sb", 0.125, 0.125, 0.3145], ["Sb", 0.375, 0.375, 0.3145], ["Sb", 0.125, 0.625, 0.3145], ["Sb", 0.375, 0.875, 0.3145], ["Sb", 0.625, 0.125, 0.3145], ["Sb", 0.875, 0.375, 0.3145], ["Sb", 0.625, 0.625, 0.3145], ["Sb", 0.875, 0.875, 0.3145], ["Ga", 0.0, 0.0, 0.2696], ["Ga", 0.25, 0.25, 0.2696], ["Ga", 0.0, 0.5, 0.2696], ["Ga", 0.25, 0.75, 0.2696], ["Ga", 0.5, 0.0, 0.2696], ["Ga", 0.75, 0.25, 0.2696], ["Ga", 0.5, 0.5, 0.2696], ["Ga", 0.75, 0.75, 0.2696], ["Sb", 0.125, 0.375, 0.2247], ["Sb", 0.375, 0.125, 0.2247], ["Sb", 0.125, 0.875, 0.2247], ["Sb", 0.375, 0.625, 0.2247], ["Sb", 0.625, 0.375, 0.2247], ["Sb", 0.875, 0.125, 0.2247], ["Sb", 0.625, 0.875, 0.2247], ["Sb", 0.875, 0.625, 0.2247], ["Ga", 0.0, 0.25, 0.1797], ["Ga", 0.25, 0.0, 0.1797], ["Ga", 0.0, 0.75, 0.1797], ["Ga", 0.25, 0.5, 0.1797], ["Ga", 0.5, 0.25, 0.1797], ["Ga", 0.75, 0.0, 0.1797], ["Ga", 0.5, 0.75, 0.1797], ["Ga", 0.75, 0.5, 0.1797], ["Sb", 0.125, 0.125, 0.1348], ["Sb", 0.375, 0.375, 0.1348], ["Sb", 0.125, 0.625, 0.1348], ["Sb", 0.375, 0.875, 0.1348], ["Sb", 0.625, 0.125, 0.1348], ["Sb", 0.875, 0.375, 0.1348], ["Sb", 0.625, 0.625, 0.1348], ["Sb", 0.875, 0.875, 0.1348], ["Ga", 0.0057, 0.9935, 0.0904], ["Ga", 0.2578, 0.2467, 0.0869], ["Ga", 0.008, 0.4932, 0.0875], ["Ga", 0.2606, 0.7434, 0.0878], ["Ga", 0.4967, 0.997, 0.0875], ["Ga", 0.7517, 0.2517, 0.0931], ["Ga", 0.5014, 0.5003, 0.0883], ["Ga", 0.7537, 0.7493, 0.0882], ["Sb", 0.1428, 0.3784, 0.0397], ["Sb", 0.3871, 0.127, 0.0388], ["Sb", 0.1394, 0.876, 0.0448], ["Sb", 0.3942, 0.6294, 0.0371], ["Sb", 0.6421, 0.3818, 0.0484], ["Sb", 0.8864, 0.1356, 0.0524], ["Sb", 0.633, 0.8791, 0.0427], ["Sb", 0.8897, 0.6264, 0.0421], ["Ga", 0.032, 0.222, 0.0039], ["Ga", 0.2381, 0.0166, 0.9957], ["Ga", 0.0421, 0.7301, 0.0005], ["Ga", 0.2531, 0.5234, 0.9907], ["Ga", 0.5518, 0.2397, 0.0003], ["Ga", 0.7386, 0.0512, 0.0074], ["Ga", 0.5737, 0.7145, 0.9929], ["Ga", 0.7688, 0.5009, 0.9975], ["N", 0.1478, 0.4068, 0.8479], ["O", 0.4696, 0.2335, 0.737], ["Mg", 0.9521, 0.0181, 0.5964], ["Ti", 0.8251, 0.9327, 0.5173], ["Mg", 0.3534, 0.3223, 0.9337], ["O", 0.9056, 0.7555, 0.6327], ["O", 0.6463, 0.5865, 0.9789], ["O", 0.3096, 0.0437, 0.6778], ["N", 0.1145, 0.4306, 0.7415], ["O", 0.819, 0.9587, 0.9772], ["O", 0.5463, 0.6173, 0.5944], ["O", 0.5796, 0.3758, 0.5653], ["O", 0.2032, 0.8642, 0.8069], ["Mg", 0.2075, 0.5693, 0.8606], ["N", 0.4916, 0.687, 0.7758], ["O", 0.2484, 0.0388, 0.856], ["O", 0.5479, 0.4165, 0.8129], ["O", 0.013, 0.7759, 0.9467], ["Mg", 0.7121, 0.011, 0.7168], ["Mg", 0.7123, 0.8959, 0.9421], ["O", 0.9999, 0.0093, 0.812], ["Ti", 0.8938, 0.8727, 0.8083], ["O", 0.6897, 0.1669, 0.7445], ["Mg", 0.255, 0.8987, 0.6943], ["Mg", 0.1966, 0.8714, 0.5634], ["O", 0.1642, 0.6216, 0.8094], ["O", 0.4539, 0.1274, 0.8959], ["Ti", 0.6561, 0.6606, 0.9021], ["N", 0.7625, 0.5108, 0.6372], ["N", 0.7285, 0.0398, 0.512], ["O", 0.8873, 0.0886, 0.7239], ["O", 0.3068, 0.9945, 0.5579], ["Mg", 0.21, 0.1177, 0.7129], ["Mg", 0.4801, 0.9609, 0.7379], ["N", 0.1617, 0.0947, 0.4776], ["O", 0.9208, 0.508, 0.7954], ["O", 0.1234, 0.9811, 0.7184], ["Ti", 0.4437, 0.0469, 0.6533], ["Mg", 0.0851, 0.4915, 0.7981], ["O", 0.3773, 0.0073, 0.78], ["O", 0.5932, 0.1358, 0.4628], ["O", 0.7862, 0.9834, 0.8196], ["Mg", 0.7002, 0.6448, 0.6077], ["Mg", 0.5669, 0.2321, 0.5881], ["O", 0.3078, 0.3003, 0.4994], ["Mg", 0.4042, 0.5208, 0.8995], ["Ti", 0.5922, 0.4214, 0.864], ["O", 0.6143, 0.2733, 0.8809], ["Mg", 0.9401, 0.488, 0.736], ["O", 0.5005, 0.4229, 0.6564], ["O", 0.6032, 0.7397, 0.8607], ["Mg", 0.5963, 0.2847, 0.7728], ["O", 0.6923, 0.1315, 0.587], ["Mg", 0.8792, 0.3615, 0.8113], ["Mg", 0.0556, 0.8431, 0.6418], ["Mg", 0.5319, 0.5239, 0.7676], ["Mg", 0.1122, 0.6576, 0.7023], ["O", 0.7907, 0.7943, 0.4955], ["O", 0.171, 0.7813, 0.6707], ["Mg", 0.7234, 0.4373, 0.5793], ["O", 0.9655, 0.9453, 0.4927], ["O", 0.298, 0.4816, 0.94], ["Mg", 0.907, 0.7557, 0.8963], ["Mg", 0.9409, 0.9364, 0.9434], ["Mg", 0.8158, 0.242, 0.953], ["N", 0.6674, 0.1595, 0.9771], ["Ti", 0.0625, 0.3486, 0.8855], ["Mg", 0.4448, 0.3764, 0.7152], ["O", 0.3637, 0.5745, 0.8466], ["N", 0.4658, 0.9548, 0.4836], ["Ti", 0.0919, 0.2749, 0.7486], ["O", 0.8262, 0.9127, 0.5745], ["Mg", 0.4101, 0.8723, 0.5757], ["O", 0.9167, 0.1722, 0.6303], ["Mg", 0.3751, 0.4166, 0.8197], ["N", 0.5914, 0.6882, 0.4791], ["Mg", 0.8702, 0.3772, 0.6399], ["O", 0.0954, 0.6477, 0.4692], ["Ti", 0.8525, 0.4763, 0.9041], ["O", 0.6305, 0.983, 0.9033], ["Mg", 0.6607, 0.4247, 0.6756], ["O", 0.494, 0.93, 0.6206], ["O", 0.9613, 0.2659, 0.7758], ["O", 0.1632, 0.7077, 0.8894], ["O", 0.1938, 0.5211, 0.55], ["Ti", 0.252, 0.4802, 0.7202], ["Mg", 0.9366, 0.7941, 0.5785], ["O", 0.2432, 0.2133, 0.9271], ["O", 0.6044, 0.4167, 0.7317], ["Mg", 0.06, 0.1559, 0.5186], ["O", 0.8053, 0.8617, 0.7052], ["Ti", 0.7659, 0.1518, 0.6337], ["N", 0.2068, 0.8253, 0.5039], ["O", 0.0626, 0.9888, 0.9118], ["O", 0.9137, 0.3472, 0.8705], ["N", 0.954, 0.7724, 0.8408], ["Mg", 0.9873, 0.1204, 0.6775], ["O", 0.9482, 0.125, 0.5552], ["O", 0.6242, 0.9411, 0.7614], ["Mg", 0.0848, 0.6245, 0.9296], ["Mg", 0.1144, 0.7526, 0.834], ["O", 0.9566, 0.9613, 0.6564], ["Mg", 0.3722, 0.1722, 0.7763], ["Mg", 0.1046, 0.9499, 0.7738], ["Ti", 0.2115, 0.3617, 0.5384], ["O", 0.4767, 0.4952, 0.5041], ["O", 0.3014, 0.3714, 0.6861], ["O", 0.5429, 0.1646, 0.8142], ["Mg", 0.8816, 0.6086, 0.6597], ["Mg", 0.1576, 0.8568, 0.9221], ["Mg", 0.4677, 0.3437, 0.5235], ["Mg", 0.8576, 0.6387, 0.8237], ["Mg", 0.9924, 0.2733, 0.5851], ["N", 0.4503, 0.1739, 0.6262], ["N", 0.198, 0.1885, 0.7697], ["O", 0.2874, 0.7693, 0.5943], ["O", 0.4337, 0.3707, 0.879], ["O", 0.2602, 0.6427, 0.7287], ["Mg", 0.6579, 0.9546, 0.5941], ["O", 0.2707, 0.9557, 0.947], ["N", 0.7799, 0.4185, 0.9486], ["O", 0.4943, 0.1654, 0.5391], ["Mg", 0.2684, 0.6773, 0.643], ["O", 0.0073, 0.4915, 0.9128], ["Mg", 0.1811, 0.4614, 0.6117], ["O", 0.786, 0.7497, 0.7879], ["Mg", 0.0805, 0.0425, 0.8592], ["O", 0.7875, 0.1513, 0.9028], ["N", 0.3637, 0.468, 0.7597], ["O", 0.0819, 0.2012, 0.8716], ["N", 0.5683, 0.5358, 0.901], ["Mg", 0.0726, 0.3852, 0.6785], ["Ti", 0.4717, 0.221, 0.8566], ["Mg", 0.6015, 0.4455, 0.9517], ["Mg", 0.7969, 0.1806, 0.5427], ["Mg", 0.5746, 0.5815, 0.5376], ["Mg", 0.5851, 0.1947, 0.6999], ["O", 0.9333, 0.5143, 0.4958], ["N", 0.2708, 0.3107, 0.5851], ["O", 0.9747, 0.7029, 0.5372], ["O", 0.9712, 0.8546, 0.7608], ["Mg", 0.61, 0.1328, 0.9207], ["N", 0.0684, 0.3169, 0.5311], ["O", 0.4303, 0.7407, 0.5348], ["Mg", 0.41, 0.7062, 0.7226], ["O", 0.4416, 0.6635, 0.6662], ["O", 0.351, 0.2553, 0.8255], ["Mg", 0.8186, 0.2428, 0.7187], ["Mg", 0.3116, 0.6423, 0.5586], ["Ti", 0.8074, 0.8652, 0.6528], ["O", 0.1137, 0.1002, 0.9886], ["Ti", 0.5217, 0.8156, 0.5055], ["Mg", 0.0417, 0.7997, 0.4973], ["Mg", 0.3663, 0.3164, 0.6361], ["Mg", 0.3076, 0.0763, 0.91], ["O", 0.8324, 0.886, 0.905], ["Mg", 0.7718, 0.0057, 0.8761], ["N", 0.7136, 0.2579, 0.6654], ["Ti", 0.771, 0.2626, 0.8667], ["Mg", 0.3499, 0.1483, 0.5732], ["O", 0.4113, 0.8539, 0.8526], ["Mg", 0.9082, 0.3684, 0.5172], ["Mg", 0.1941, 0.2372, 0.8298], ["N", 0.9523, 0.6312, 0.7103], ["O", 0.843, 0.3326, 0.5733], ["O", 0.0575, 0.8946, 0.5881], ["Mg", 0.0968, 0.1446, 0.9322], ["O", 0.4947, 0.3297, 0.9613], ["O", 0.3316, 0.5478, 0.6091], ["O", 0.7962, 0.2725, 0.4954], ["N", 0.8051, 0.6224, 0.892], ["Mg", 0.5354, 0.8686, 0.8888], ["Mg", 0.8972, 0.12, 0.7893], ["O", 0.1416, 0.6247, 0.9818], ["O", 0.4144, 0.8536, 0.7024], ["O", 0.9777, 0.2418, 0.9533], ["O", 0.7396, 0.0052, 0.6494], ["Ti", 0.4648, 0.5514, 0.6308], ["O", 0.9094, 0.368, 0.6985], ["O", 0.7315, 0.5864, 0.5533], ["O", 0.5503, 0.0411, 0.6925], ["O", 0.576, 0.9059, 0.5458], ["Mg", 0.3075, 0.6167, 0.7837], ["Mg", 0.8377, 0.6394, 0.5167], ["Mg", 0.8719, 0.7408, 0.739], ["Mg", 0.2867, 0.9763, 0.499], ["Mg", 0.6307, 0.7909, 0.7817], ["Mg", 0.518, 0.8087, 0.6573], ["O", 0.6803, 0.7949, 0.6356], ["Ti", 0.3194, 0.9422, 0.8237], ["O", 0.1717, 0.5407, 0.6657], ["O", 0.6015, 0.7726, 0.9396], ["O", 0.0965, 0.2227, 0.6959], ["Mg", 0.6656, 0.0728, 0.7947], ["O", 0.7422, 0.4285, 0.8596], ["Mg", 0.9585, 0.9454, 0.7149], ["O", 0.0326, 0.3883, 0.6239], ["Mg", 0.067, 0.578, 0.5228], ["Mg", 0.4627, 0.7032, 0.8344], ["N", 0.7777, 0.2189, 0.8181], ["Ti", 0.5705, 0.0562, 0.5114]]}, "structure_after_r2scan": {"lattice_angstrom": [[12.272, 0.0, 0.0], [0.0, 12.272, 0.0], [0.0, 0.0, 34.142]], "sites_fractional": [["Ga", 0.0379, 0.0098, 0.4503], ["Ga", 0.2275, 0.2151, 0.4591], ["Ga", 0.9956, 0.5292, 0.4458], ["Ga", 0.215, 0.7336, 0.4582], ["Ga", 0.5004, 0.0169, 0.4349], ["Ga", 0.7158, 0.2159, 0.4531], ["Ga", 0.5087, 0.5476, 0.4572], ["Ga", 0.7039, 0.7423, 0.4511], ["Sb", 0.1182, 0.3712, 0.4123], ["Sb", 0.3596, 0.1395, 0.4012], ["Sb", 0.1256, 0.867, 0.4023], ["Sb", 0.3612, 0.6294, 0.4099], ["Sb", 0.6186, 0.3825, 0.4119], ["Sb", 0.8757, 0.1209, 0.4097], ["Sb", 0.6268, 0.8807, 0.3989], ["Sb", 0.8525, 0.6335, 0.4039], ["Ga", 0.9962, 0.2503, 0.3626], ["Ga", 0.2474, 0.9983, 0.3586], ["Ga", 0.9934, 0.749, 0.3592], ["Ga", 0.2446, 0.4938, 0.363], ["Ga", 0.5031, 0.2594, 0.361], ["Ga", 0.7605, 0.0055, 0.3587], ["Ga", 0.4929, 0.7467, 0.3607], ["Ga", 0.7422, 0.4913, 0.3604], ["Sb", 0.125, 0.125, 0.3145], ["Sb", 0.375, 0.375, 0.3145], ["Sb", 0.125, 0.625, 0.3145], ["Sb", 0.375, 0.875, 0.3145], ["Sb", 0.625, 0.125, 0.3145], ["Sb", 0.875, 0.375, 0.3145], ["Sb", 0.625, 0.625, 0.3145], ["Sb", 0.875, 0.875, 0.3145], ["Ga", 0.0, 0.0, 0.2696], ["Ga", 0.25, 0.25, 0.2696], ["Ga", 0.0, 0.5, 0.2696], ["Ga", 0.25, 0.75, 0.2696], ["Ga", 0.5, 0.0, 0.2696], ["Ga", 0.75, 0.25, 0.2696], ["Ga", 0.5, 0.5, 0.2696], ["Ga", 0.75, 0.75, 0.2696], ["Sb", 0.125, 0.375, 0.2247], ["Sb", 0.375, 0.125, 0.2247], ["Sb", 0.125, 0.875, 0.2247], ["Sb", 0.375, 0.625, 0.2247], ["Sb", 0.625, 0.375, 0.2247], ["Sb", 0.875, 0.125, 0.2247], ["Sb", 0.625, 0.875, 0.2247], ["Sb", 0.875, 0.625, 0.2247], ["Ga", 0.0, 0.25, 0.1797], ["Ga", 0.25, 0.0, 0.1797], ["Ga", 0.0, 0.75, 0.1797], ["Ga", 0.25, 0.5, 0.1797], ["Ga", 0.5, 0.25, 0.1797], ["Ga", 0.75, 0.0, 0.1797], ["Ga", 0.5, 0.75, 0.1797], ["Ga", 0.75, 0.5, 0.1797], ["Sb", 0.125, 0.125, 0.1348], ["Sb", 0.375, 0.375, 0.1348], ["Sb", 0.125, 0.625, 0.1348], ["Sb", 0.375, 0.875, 0.1348], ["Sb", 0.625, 0.125, 0.1348], ["Sb", 0.875, 0.375, 0.1348], ["Sb", 0.625, 0.625, 0.1348], ["Sb", 0.875, 0.875, 0.1348], ["Ga", 0.005, 0.9933, 0.0906], ["Ga", 0.2577, 0.2461, 0.0869], ["Ga", 0.0073, 0.4928, 0.0877], ["Ga", 0.2606, 0.7436, 0.0875], ["Ga", 0.4951, 0.9962, 0.0879], ["Ga", 0.7528, 0.2513, 0.0931], ["Ga", 0.5007, 0.5006, 0.0884], ["Ga", 0.7527, 0.7495, 0.0885], ["Sb", 0.1386, 0.3744, 0.0397], ["Sb", 0.3826, 0.1225, 0.0386], ["Sb", 0.1344, 0.8722, 0.0446], ["Sb", 0.3911, 0.6252, 0.0361], ["Sb", 0.6369, 0.3775, 0.048], ["Sb", 0.8824, 0.1313, 0.0515], ["Sb", 0.6285, 0.8752, 0.0433], ["Sb", 0.8842, 0.6223, 0.0419], ["Ga", 0.0282, 0.2185, 0.0034], ["Ga", 0.232, 0.0104, 0.9958], ["Ga", 0.037, 0.7243, 0.0013], ["Ga", 0.246, 0.5173, 0.9913], ["Ga", 0.5448, 0.233, 0.0006], ["Ga", 0.732, 0.0442, 0.0079], ["Ga", 0.5665, 0.7114, 0.9935], ["Ga", 0.761, 0.4971, 0.9976], ["N", 0.1382, 0.3949, 0.8487], ["O", 0.46, 0.2204, 0.7381], ["Mg", 0.9441, 0.0026, 0.5966], ["Ti", 0.8182, 0.9221, 0.518], ["Mg", 0.3436, 0.3136, 0.9345], ["O", 0.8941, 0.7374, 0.6325], ["O", 0.6429, 0.5861, 0.9765], ["O", 0.2966, 0.0295, 0.678], ["N", 0.1036, 0.4148, 0.7431], ["O", 0.8122, 0.9527, 0.9772], ["O", 0.5367, 0.6022, 0.594], ["O", 0.5694, 0.357, 0.5667], ["O", 0.1933, 0.8533, 0.8072], ["Mg", 0.1975, 0.558, 0.8617], ["N", 0.482, 0.6744, 0.7763], ["O", 0.2389, 0.0317, 0.8552], ["O", 0.5379, 0.4048, 0.8141], ["O", 0.0048, 0.7673, 0.9472], ["Mg", 0.7047, 0.9958, 0.7173], ["Mg", 0.705, 0.8904, 0.9422], ["O", 0.989, 0.996, 0.8133], ["Ti", 0.884, 0.8576, 0.8094], ["O", 0.6807, 0.1533, 0.7456], ["Mg", 0.2433, 0.8844, 0.6946], ["Mg", 0.1869, 0.8577, 0.5633], ["O", 0.1547, 0.6095, 0.8102], ["O", 0.4446, 0.116, 0.8966], ["Ti", 0.6463, 0.6494, 0.9055], ["N", 0.7496, 0.4969, 0.6377], ["N", 0.7178, 0.0254, 0.5128], ["O", 0.8749, 0.0691, 0.7238], ["O", 0.2968, 0.982, 0.5582], ["Mg", 0.2001, 0.1039, 0.7142], ["Mg", 0.4694, 0.9467, 0.7382], ["N", 0.1546, 0.0859, 0.4776], ["O", 0.9098, 0.4938, 0.7963], ["O", 0.1106, 0.968, 0.7187], ["Ti", 0.4318, 0.0324, 0.6538], ["Mg", 0.0746, 0.4802, 0.7991], ["O", 0.3658, 0.9957, 0.7797], ["O", 0.5859, 0.127, 0.4639], ["O", 0.7764, 0.9717, 0.8191], ["Mg", 0.6904, 0.631, 0.6076], ["Mg", 0.5573, 0.214, 0.5892], ["O", 0.2999, 0.2883, 0.5011], ["Mg", 0.3943, 0.5118, 0.9007], ["Ti", 0.5808, 0.4102, 0.8658], ["O", 0.6042, 0.2612, 0.8816], ["Mg", 0.9298, 0.474, 0.7367], ["O", 0.4892, 0.407, 0.6567], ["O", 0.5924, 0.7263, 0.8635], ["Mg", 0.5872, 0.2726, 0.7743], ["O", 0.6839, 0.115, 0.5883], ["Mg", 0.8701, 0.3463, 0.8115], ["Mg", 0.044, 0.8242, 0.6418], ["Mg", 0.5209, 0.5105, 0.7686], ["Mg", 0.1023, 0.6419, 0.7026], ["O", 0.7836, 0.7837, 0.4966], ["O", 0.1608, 0.7659, 0.6709], ["Mg", 0.711, 0.423, 0.5798], ["O", 0.9571, 0.9344, 0.4918], ["O", 0.287, 0.4736, 0.9404], ["Mg", 0.8976, 0.7464, 0.8975], ["Mg", 0.9339, 0.9266, 0.944], ["Mg", 0.809, 0.2327, 0.9546], ["N", 0.66, 0.1524, 0.9773], ["Ti", 0.052, 0.3393, 0.8864], ["Mg", 0.435, 0.3627, 0.7161], ["O", 0.3539, 0.5641, 0.8474], ["N", 0.4566, 0.9442, 0.4829], ["Ti", 0.078, 0.2591, 0.7495], ["O", 0.8174, 0.9, 0.5751], ["Mg", 0.4006, 0.8603, 0.5757], ["O", 0.9089, 0.1522, 0.6313], ["Mg", 0.3651, 0.4049, 0.8212], ["N", 0.5839, 0.679, 0.4792], ["Mg", 0.8584, 0.3631, 0.6402], ["O", 0.0888, 0.6376, 0.4688], ["Ti", 0.8423, 0.4671, 0.9047], ["O", 0.6229, 0.9747, 0.9025], ["Mg", 0.6501, 0.4088, 0.676], ["O", 0.4827, 0.9155, 0.6213], ["O", 0.9425, 0.2484, 0.7738], ["O", 0.1541, 0.6973, 0.89], ["O", 0.1851, 0.5085, 0.5502], ["Ti", 0.2418, 0.4643, 0.722], ["Mg", 0.9252, 0.779, 0.5785], ["O", 0.2341, 0.2047, 0.9258], ["O", 0.5934, 0.4038, 0.7323], ["Mg", 0.0495, 0.1443, 0.5181], ["O", 0.7952, 0.8413, 0.7056], ["Ti", 0.7577, 0.1348, 0.635], ["N", 0.1968, 0.8158, 0.5039], ["O", 0.0565, 0.979, 0.9126], ["O", 0.9043, 0.3394, 0.8703], ["N", 0.9446, 0.7584, 0.8415], ["Mg", 0.9795, 0.0999, 0.6787], ["O", 0.939, 0.1095, 0.5553], ["O", 0.6137, 0.9268, 0.7614], ["Mg", 0.076, 0.6148, 0.9307], ["Mg", 0.1059, 0.7413, 0.8347], ["O", 0.9449, 0.9416, 0.6569], ["Mg", 0.3623, 0.1605, 0.7775], ["Mg", 0.093, 0.9395, 0.7746], ["Ti", 0.2019, 0.3489, 0.5396], ["O", 0.475, 0.4809, 0.5037], ["O", 0.2906, 0.3558, 0.6877], ["O", 0.5314, 0.1519, 0.8148], ["Mg", 0.8698, 0.5931, 0.6604], ["Mg", 0.15, 0.8466, 0.9237], ["Mg", 0.4615, 0.3304, 0.5238], ["Mg", 0.8459, 0.6248, 0.8255], ["Mg", 0.9826, 0.2581, 0.586], ["N", 0.4389, 0.1583, 0.6267], ["N", 0.1844, 0.1746, 0.7713], ["O", 0.2785, 0.7556, 0.5947], ["O", 0.4232, 0.3604, 0.8798], ["O", 0.2507, 0.6271, 0.7291], ["Mg", 0.647, 0.9374, 0.5947], ["O", 0.2635, 0.947, 0.9472], ["N", 0.7717, 0.4104, 0.9492], ["O", 0.4839, 0.1505, 0.54], ["Mg", 0.2597, 0.6627, 0.6436], ["O", 0.9985, 0.4822, 0.913], ["Mg", 0.1706, 0.4457, 0.6127], ["O", 0.7756, 0.735, 0.7893], ["Mg", 0.0703, 0.032, 0.8599], ["O", 0.7809, 0.1431, 0.9038], ["N", 0.3526, 0.4539, 0.7609], ["O", 0.0684, 0.1906, 0.8721], ["N", 0.5579, 0.5249, 0.9024], ["Mg", 0.0608, 0.3718, 0.6792], ["Ti", 0.4622, 0.2098, 0.8574], ["Mg", 0.593, 0.4382, 0.9538], ["Mg", 0.7872, 0.1672, 0.5438], ["Mg", 0.5668, 0.5756, 0.5364], ["Mg", 0.5763, 0.1799, 0.7015], ["O", 0.9262, 0.5018, 0.4954], ["N", 0.2598, 0.2983, 0.5865], ["O", 0.966, 0.6905, 0.5366], ["O", 0.9611, 0.8394, 0.7622], ["Mg", 0.6012, 0.123, 0.9214], ["N", 0.0592, 0.304, 0.5322], ["O", 0.4208, 0.7265, 0.5341], ["Mg", 0.4006, 0.6914, 0.7228], ["O", 0.4349, 0.648, 0.6666], ["O", 0.3414, 0.2444, 0.8261], ["Mg", 0.813, 0.2273, 0.7208], ["Mg", 0.303, 0.6289, 0.5593], ["Ti", 0.7977, 0.8496, 0.6533], ["O", 0.1084, 0.0957, 0.9887], ["Ti", 0.5109, 0.8044, 0.5049], ["Mg", 0.0324, 0.7884, 0.4967], ["Mg", 0.3558, 0.301, 0.6374], ["Mg", 0.2984, 0.0664, 0.9099], ["O", 0.8258, 0.8787, 0.905], ["Mg", 0.7646, 0.9981, 0.876], ["N", 0.7046, 0.2412, 0.6661], ["Ti", 0.7614, 0.2533, 0.868], ["Mg", 0.3391, 0.1355, 0.5735], ["O", 0.4029, 0.8458, 0.8524], ["Mg", 0.8994, 0.357, 0.5181], ["Mg", 0.1862, 0.2227, 0.8321], ["N", 0.9427, 0.6164, 0.7106], ["O", 0.8327, 0.318, 0.5749], ["O", 0.0476, 0.8781, 0.5884], ["Mg", 0.0882, 0.1361, 0.9324], ["O", 0.4859, 0.3225, 0.9617], ["O", 0.3219, 0.5343, 0.6101], ["O", 0.7871, 0.2606, 0.4969], ["N", 0.7954, 0.613, 0.8935], ["Mg", 0.5273, 0.8584, 0.8896], ["Mg", 0.8813, 0.1026, 0.7912], ["O", 0.1364, 0.6199, 0.9823], ["O", 0.4029, 0.8392, 0.7026], ["O", 0.972, 0.2372, 0.9529], ["O", 0.7289, 0.9898, 0.6518], ["Ti", 0.4562, 0.5362, 0.6308], ["O", 0.8986, 0.355, 0.699], ["O", 0.7227, 0.5722, 0.553], ["O", 0.5381, 0.0285, 0.693], ["O", 0.563, 0.8943, 0.5461], ["Mg", 0.2978, 0.6045, 0.7848], ["Mg", 0.8289, 0.6263, 0.5162], ["Mg", 0.8623, 0.7236, 0.7407], ["Mg", 0.2767, 0.9663, 0.499], ["Mg", 0.6215, 0.7773, 0.7817], ["Mg", 0.5081, 0.7942, 0.6574], ["O", 0.669, 0.7821, 0.6346], ["Ti", 0.3092, 0.9322, 0.8239], ["O", 0.1603, 0.5246, 0.6664], ["O", 0.592, 0.7689, 0.9405], ["O", 0.0846, 0.2076, 0.6972], ["Mg", 0.6525, 0.0591, 0.795], ["O", 0.7311, 0.4184, 0.8614], ["Mg", 0.9461, 0.9256, 0.7154], ["O", 0.0218, 0.3736, 0.6245], ["Mg", 0.0596, 0.5668, 0.5221], ["Mg", 0.4546, 0.6925, 0.8353], ["N", 0.7668, 0.2067, 0.8198], ["Ti", 0.5601, 0.0439, 0.5117]]}, "definitions": "The barrier for holes is the channel's valence edge less the insulator's, and that for electrons is the insulator's conduction edge less the channel's. By our own rule, the glass's valence edge passes over one filled level for every 20 anions, which in oxides usually puts it 0.2 to 0.7 eV under the highest, and with nitrogen can put it further. Its conduction edge passes over up to as many empty levels that are spread over fewer than ten atoms.", "run_times": ["r²SCAN and HSE06 on the channel's crystal in our DFT code (8 atoms): 64 s on 16 vCPUs (AMD EPYC).", "melt, quench and vibrations of the glass with PET-MAD, 6 runs (126 atoms): 1,205 to 3,466 s each on 4 vCPUs (AMD EPYC, Intel Xeon).", "r²SCAN relaxation of the glass in our DFT code, 6 runs (126 atoms): 212 to 1,013 s each on 16 vCPUs (AMD EPYC, Intel Xeon).", "levels of the glass in our DFT code, once with HSE06 and twice with dielectric-dependent PBE0, 6 runs (126 atoms): 487 to 698 s each on 16 vCPUs (AMD EPYC, Intel Xeon).", "melt and quench of the insulator on the channel with PET-MAD, 10 runs (289 atoms): 868 to 2,065 s each on 16 vCPUs (AMD EPYC, Intel Xeon).", "r²SCAN relaxation of the stack in our DFT code, 10 runs (289 atoms): 389 to 1,651 s each on 16 vCPUs (AMD EPYC, Intel Xeon)."]}